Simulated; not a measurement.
{"material": "amorphous SiO₂/largely crystalline HfO₂ with an oxide layer of U, at 3.6×10¹⁴ cations/cm²", "family": "thinner and thicker dipole layers between amorphous silica and largely crystalline hafnia", "design": {"dopant": "U", "codopant": null, "share": 50, "cations": 4}, "added_cations_1e14_per_cm2": {"U": 3.63}, "method": "Learned potentials made this structure. NEP89 quenched the two films, and PET-MAD relaxed them, and then, with every mass set to 25 u, melted the middle of the stack at 5000 K, held it at 3200 K for 4.5 ps, cooled it to 1400 K in 9 ps and then to 100 K, and relaxed it. r²SCAN at 500 eV (PAW, Γ point, dipole correction) then relaxed it for up to 12 steps, towards 0.12 eV/Å. Atoms tagged 0 stayed where the potentials put them, and those tagged 2 moved as one body. The undoped stacks' and crystalline oxides' values were calculated beforehand in the DFT code, with the same PAW files. A threshold shift is the vacuum step of a blank, which is the same stack with a layer of HfO₂, less this stack's. The blank's layer has as many cations as this one. What HSE06 adds to the blank is taken from a blank with eight. No cell was tested for whether bonds still join the silica to the hafnia.", "check_against_measurements": "At this dose the method failed its check. With La, Al and Y, mean shifts from the blank were 0.165 V off, where predicting no shift gives 0.166, though the three came out in the measured order. From the stack with no layer, which wasn't the check's zero, they were 0.05 V off. The measured values were interpolated or scaled from other doses, and the other elements and quantities are unchecked at this one. No measured shift was compared for U.", "limits": "There is no silicon channel, gate metal or fixed charge, and the layer was put at the interface by hand. The potentials have no explicit long-range electrostatics. PET-MAD's energies favour large dipoles more than r²SCAN's do, so it probably exaggerates differences between layers. The slab's free faces can set its gap. The melt's height is fixed by an assumed volume for each oxide, which the added thickness mostly repeats.", "note": "This is one small glass. Its step scatters from glass to glass by 0.6 to 1.2 V, depending on the layer, so only the mean of many is a prediction. A state's shares are as the DFT code divides it among the atoms, and another division would give other shares.", "zero_of_the_shifts": "The blank only adds HfO₂ to HfO₂, which should shift nothing, yet its vacuum step lies 0.21 ± 0.05 V from that of the stack with no layer, for an unknown cause. So the zero of these shifts is unsure by about that much, and those from the blank were mostly more negative than the measured ones.", "threshold_shift_of_all_cells_V": {"mean": -0.295, "standard_error": 0.068, "cells": 122, "mean_from_the_stack_with_no_layer": -0.094}, "r2SCAN": {"vacuum_step_hafnia_less_silica_eV": -1.317, "slab_gap_eV": 1.04, "highest_filled_state_shares": {"Si": 0.0, "O": 0.94, "Hf": 0.06, "U": 0.0}, "lowest_empty_state_shares": {"Si": 0.0, "O": 0.08, "Hf": 0.0, "U": 0.91}, "threshold_shift_V": -0.852, "largest_force_left_eV_per_angstrom": 0.079, "dopants": {"U": {"effective_coordination_number": 4.25, "oxygen_bond_angstrom": 2.003, "share_of_its_oxygens_on_Si": 0.3, "share_of_its_oxygens_on_Hf": 0.65}}, "Si_O_Si_bridges": 42, "oxygens_on_one_Si": 12, "O_O_bonds": 0}, "structure_from_the_learned_potentials": {"cell_angstrom": [10.5, 10.5, 29.0], "elements": "Si Si O O Si O Si O Si Si O O O O O O Si O O Si O O Si O O O O O Si O O O O Si O O Si Si O O Si O Si Si O O Si Si O O O O O O Si O O O O O O O Si O O Si O Si Si O O Si O O O O O O Hf O Hf O O O Hf O O O O O O O Hf O O Hf O O O Hf O Hf Hf Hf Hf O Hf O Hf Hf O Hf O O O O O Hf O O Hf Hf O O Hf Hf O O O O O O O O O Hf Hf O O O Hf O Hf Hf O O U O O O O U O O O O U U O O", "tags": "0101000011100001110111100100111111100110000111000101011000111001111011102221111221112111112212221111212212212112212121122121211112111222112111121111111111111111", "positions_angstrom": [[4.026, 0.804, 6.115], [8.082, 3.37, 11.979], [7.85, 9.579, 5.269], [7.814, 7.007, 9.805], [6.425, 9.243, 6.027], [7.815, 1.216, 8.483], [9.622, 6.257, 5.944], [5.628, 2.714, 8.762], [4.236, 7.99, 10.608], [2.929, 2.524, 10.772], [0.523, 5.421, 12.208], [0.784, 2.546, 5.424], [5.471, 4.987, 5.475], [0.204, 5.222, 5.244], [9.85, 6.064, 7.563], [5.193, 7.608, 9.309], [6.802, 1.927, 9.53], [1.758, 9.531, 9.036], [6.724, 6.075, 7.536], [6.412, 6.538, 9.082], [0.059, 4.496, 9.784], [3.706, 3.783, 10.146], [0.385, 4.086, 11.321], [9.876, 7.841, 5.597], [8.093, 5.905, 5.435], [6.642, 2.648, 15.646], [2.8, 4.302, 5.363], [1.184, 4.244, 7.437], [7.949, 2.11, 14.805], [6.126, 0.757, 10.381], [1.426, 6.603, 8.704], [2.23, 1.684, 9.567], [8.364, 4.989, 14.662], [4.821, 4.079, 9.032], [5.815, 5.159, 9.687], [3.598, 0.368, 7.648], [8.024, 10.09, 8.392], [1.37, 5.354, 13.6], [4.872, 7.286, 11.887], [4.524, 2.376, 5.959], [1.084, 0.961, 5.727], [5.212, 10.276, 5.643], [9.383, 9.387, 5.839], [8.802, 8.139, 10.469], [9.672, 3.215, 11.878], [3.921, 1.56, 11.633], [1.238, 4.073, 5.825], [2.177, 0.593, 8.437], [4.113, 4.438, 7.616], [3.778, 8.422, 17.213], [6.049, 7.687, 5.628], [2.655, 7.632, 10.56], [2.629, 0.649, 5.246], [8.31, 9.552, 9.853], [7.19, 5.448, 13.693], [6.734, 9.429, 7.629], [9.28, 9.691, 7.444], [1.032, 0.646, 7.315], [7.532, 2.921, 10.541], [1.71, 3.195, 11.556], [10.398, 7.975, 10.237], [10.432, 10.447, 5.146], [4.257, 4.004, 6.058], [9.418, 2.63, 15.346], [9.24, 4.361, 17.751], [1.418, 8.007, 9.575], [3.639, 3.12, 15.216], [0.467, 5.274, 8.457], [4.97, 0.323, 11.401], [3.046, 0.561, 15.208], [4.197, 9.61, 10.719], [6.55, 6.152, 5.942], [5.525, 9.766, 23.042], [7.991, 8.347, 21.7], [2.976, 9.89, 23.156], [1.624, 6.454, 19.349], [5.716, 4.835, 14.098], [0.32, 1.158, 21.225], [2.946, 6.412, 17.433], [10.498, 9.918, 23.199], [9.827, 1.343, 22.846], [1.212, 5.06, 17.116], [0.235, 8.194, 21.096], [0.692, 6.491, 14.576], [9.594, 4.681, 22.713], [3.981, 10.319, 19.383], [8.656, 8.525, 14.868], [9.614, 6.553, 19.139], [1.343, 9.935, 19.406], [0.286, 4.746, 21.045], [3.087, 6.547, 23.083], [8.015, 4.495, 21.529], [5.501, 1.262, 18.952], [0.591, 3.006, 22.992], [8.46, 6.373, 23.174], [6.747, 9.951, 21.473], [6.373, 5.077, 17.177], [7.96, 1.096, 17.574], [5.413, 4.953, 21.117], [0.371, 4.77, 18.898], [5.555, 1.291, 21.237], [8.095, 6.136, 17.872], [4.23, 8.23, 22.594], [1.92, 3.002, 21.467], [0.036, 8.088, 15.638], [2.743, 8.256, 21.18], [1.632, 9.953, 21.549], [3.679, 8.284, 14.322], [4.282, 1.043, 22.847], [2.277, 1.189, 18.709], [1.336, 7.796, 17.16], [9.652, 8.022, 22.751], [0.4, 6.433, 23.055], [5.429, 8.299, 20.902], [2.82, 4.795, 21.239], [6.11, 3.105, 19.135], [5.808, 1.734, 23.854], [4.448, 6.592, 13.715], [6.964, 8.043, 17.532], [8.678, 2.953, 23.555], [6.956, 6.322, 21.656], [5.38, 4.956, 19.121], [8.066, 0.863, 22.125], [6.734, 10.035, 19.432], [4.35, 4.93, 22.748], [4.19, 9.581, 15.654], [6.951, 6.25, 19.574], [1.222, 1.493, 17.003], [1.513, 2.956, 19.413], [3.506, 3.007, 22.917], [9.569, 9.037, 17.582], [3.913, 1.928, 17.96], [9.332, 6.584, 16.402], [5.579, 6.759, 23.03], [2.76, 1.138, 21.325], [1.714, 6.457, 21.485], [10.024, 4.678, 15.759], [7.997, 0.477, 14.86], [6.038, 4.286, 23.534], [3.988, 5.969, 15.766], [5.034, 8.694, 18.846], [4.323, 6.776, 18.943], [0.39, 8.19, 18.887], [6.867, 2.8, 22.615], [2.9, 5.522, 13.226], [7.63, 2.436, 13.22], [7.645, 9.872, 17.096], [8.51, 8.398, 12.057], [7.583, 4.903, 12.21], [5.552, 10.386, 17.286], [0.51, 9.93, 15.189], [5.001, 3.961, 16.055], [3.836, 4.546, 17.878], [5.786, 10.256, 12.705], [6.147, 9.246, 15.18], [0.956, 1.293, 13.273], [7.333, 9.155, 13.592], [1.136, 1.43, 15.035], [0.989, 4.006, 14.464], [6.706, 7.008, 13.728]]}, "structure_after_r2SCAN": {"cell_angstrom": [10.5, 10.5, 29.0], "elements": "Si Si O O Si O Si O Si Si O O O O O O Si O O Si O O Si O O O O O Si O O O O Si O O Si Si O O Si O Si Si O O Si Si O O O O O O Si O O O O O O O Si O O Si O Si Si O O Si O O O O O O Hf O Hf O O O Hf O O O O O O O Hf O O Hf O O O Hf O Hf Hf Hf Hf O Hf O Hf Hf O Hf O O O O O Hf O O Hf Hf O O Hf Hf O O O O O O O O O Hf Hf O O O Hf O Hf Hf O O U O O O O U O O O O U U O O", "tags": "0101000011100001110111100100111111100110000111000101011000111001111011102221111221112111112212221111212212212112212121122121211112111222112111121111111111111111", "positions_angstrom": [[4.026, 0.804, 6.115], [8.071, 3.316, 12.049], [7.85, 9.579, 5.269], [7.807, 7.0, 9.828], [6.425, 9.243, 6.027], [7.815, 1.216, 8.483], [9.622, 6.257, 5.944], [5.628, 2.714, 8.762], [4.208, 7.927, 10.67], [2.933, 2.508, 10.79], [0.492, 5.37, 12.305], [0.784, 2.546, 5.424], [5.471, 4.987, 5.475], [0.204, 5.222, 5.244], [9.85, 6.064, 7.563], [5.189, 7.587, 9.379], [6.771, 1.887, 9.54], [1.761, 9.53, 9.049], [6.724, 6.075, 7.536], [6.411, 6.526, 9.09], [0.098, 4.522, 9.82], [3.709, 3.769, 10.162], [0.389, 4.068, 11.356], [9.876, 7.841, 5.597], [8.093, 5.905, 5.435], [6.63, 2.657, 15.754], [2.8, 4.302, 5.363], [1.184, 4.244, 7.437], [7.936, 2.101, 14.934], [6.065, 0.676, 10.325], [1.412, 6.617, 8.696], [2.241, 1.676, 9.578], [8.37, 5.026, 14.756], [4.813, 4.071, 9.034], [5.825, 5.14, 9.687], [3.598, 0.368, 7.648], [8.024, 10.09, 8.392], [1.309, 5.35, 13.717], [4.792, 7.177, 11.954], [4.524, 2.376, 5.959], [1.084, 0.961, 5.727], [5.212, 10.276, 5.643], [9.383, 9.387, 5.839], [8.789, 8.144, 10.48], [9.657, 3.179, 11.857], [3.933, 1.54, 11.65], [1.238, 4.073, 5.825], [2.177, 0.593, 8.437], [4.113, 4.438, 7.616], [3.826, 8.36, 17.351], [6.049, 7.687, 5.628], [2.625, 7.607, 10.577], [2.629, 0.649, 5.246], [8.306, 9.552, 9.856], [7.199, 5.442, 13.766], [6.734, 9.429, 7.629], [9.28, 9.691, 7.444], [1.032, 0.646, 7.315], [7.44, 2.822, 10.658], [1.71, 3.164, 11.587], [10.385, 7.977, 10.266], [10.432, 10.447, 5.146], [4.257, 4.004, 6.058], [9.383, 2.627, 15.505], [9.178, 4.372, 17.904], [1.403, 8.008, 9.582], [3.633, 3.123, 15.352], [0.467, 5.274, 8.457], [4.977, 0.29, 11.438], [3.052, 0.505, 15.462], [4.185, 9.537, 10.873], [6.55, 6.152, 5.942], [5.46, 9.725, 23.234], [7.926, 8.306, 21.892], [2.91, 9.848, 23.348], [1.574, 6.415, 19.52], [5.72, 4.871, 14.236], [0.254, 1.129, 21.415], [2.909, 6.371, 17.601], [10.433, 9.876, 23.391], [9.762, 1.302, 23.038], [1.162, 5.039, 17.291], [0.167, 8.138, 21.28], [0.684, 6.543, 14.663], [9.528, 4.639, 22.905], [3.944, 10.23, 19.518], [8.699, 8.526, 14.894], [9.57, 6.533, 19.296], [1.279, 9.885, 19.609], [0.215, 4.721, 21.225], [3.021, 6.506, 23.275], [7.95, 4.454, 21.721], [5.427, 1.225, 19.155], [0.525, 2.965, 23.184], [8.394, 6.331, 23.366], [6.681, 9.91, 21.665], [6.34, 5.075, 17.347], [8.094, 1.027, 17.795], [5.354, 4.901, 21.298], [0.311, 4.738, 19.074], [5.489, 1.25, 21.429], [8.047, 6.164, 18.036], [4.165, 8.188, 22.786], [1.854, 2.961, 21.659], [0.038, 8.064, 15.795], [2.677, 8.215, 21.372], [1.566, 9.912, 21.741], [3.76, 8.282, 14.453], [4.216, 1.002, 23.038], [2.19, 1.151, 18.915], [1.327, 7.787, 17.324], [9.587, 7.981, 22.943], [0.334, 6.391, 23.247], [5.377, 8.251, 21.094], [2.755, 4.753, 21.431], [6.069, 3.061, 19.278], [5.742, 1.692, 24.046], [4.414, 6.56, 13.801], [6.888, 8.038, 17.733], [8.612, 2.911, 23.747], [6.891, 6.28, 21.848], [5.352, 4.918, 19.302], [8.0, 0.821, 22.317], [6.686, 10.005, 19.602], [4.284, 4.889, 22.94], [4.248, 9.538, 15.832], [6.912, 6.212, 19.753], [1.151, 1.437, 17.225], [1.445, 2.93, 19.606], [3.441, 2.966, 23.109], [9.518, 8.988, 17.741], [3.832, 1.902, 18.208], [9.297, 6.596, 16.543], [5.513, 6.718, 23.222], [2.695, 1.097, 21.517], [1.648, 6.416, 21.677], [9.966, 4.663, 15.925], [7.963, 0.462, 15.022], [5.973, 4.244, 23.726], [3.944, 5.927, 15.904], [5.024, 8.611, 19.042], [4.268, 6.721, 19.128], [0.355, 8.146, 19.064], [6.802, 2.759, 22.807], [2.85, 5.512, 13.37], [7.683, 2.409, 13.337], [7.633, 9.871, 17.237], [8.452, 8.41, 12.076], [7.569, 4.846, 12.301], [5.589, 10.469, 17.393], [0.448, 9.954, 15.359], [4.983, 3.98, 16.2], [3.823, 4.506, 18.012], [5.844, 10.297, 12.766], [6.208, 9.164, 15.322], [1.098, 1.29, 13.488], [7.348, 9.143, 13.673], [1.175, 1.406, 15.251], [0.929, 4.034, 14.616], [6.734, 7.02, 13.743]]}, "run_times": ["melt and quench of 2 cells with the learned potential PET-MAD, 64 runs (160 atoms): 1,976 to 4,891 s each on 4 vCPUs (AMD EPYC, Intel Xeon).", "r²SCAN relaxation, 128 runs (160 atoms): 357 to 4,882 s each on 16 vCPUs (AMD EPYC, Intel Xeon).", "HSE06 single point, 4 runs (160 atoms): 571 to 777 s each on 16 vCPUs (AMD EPYC)."]}